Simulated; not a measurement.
{"conductor": "IrAl (CsCl type)", "boundary": "Σ3 (110)/(114)[1-10] asymmetric tilt boundary", "disorientation_deg": 60.0, "series": ["The resistance of grain boundaries in IrAl (CsCl type): the misorientation of the (111) twin, on other planes through [1-10]", "The resistance of the Σ3 (110)/(114)[1-10] asymmetric tilt boundary in cubic conductors"], "method": "Landauer transmission at zero bias between two semi-infinite perfect crystals, from plane-wave PAW DFT in our DFT code, in r²SCAN, PBEsol, LAK (the meta-GGA of Lebeda, Aschebrock and Kümmel) and PBEsol+SOC (with spin–orbit coupling), all on one structure. The junction's potential comes from a slab of 138 atoms, with about 15 Å or more of each crystal, k-points that span 38 Å or more, a Gaussian smearing of 0.1 eV and no search for lower electronic states. The program then solved that slab again with Fermi–Dirac occupations at 300 K, on k-points that it chose for an error of 1% in the resistance (256 inequivalent ones in r²SCAN, where the table of runs counts the first run's). Each crystal's potential comes from a bulk run of its own. The plane waves fade out smoothly around 570 eV in r²SCAN, 330 eV in PBEsol, 570 eV in LAK and 330 eV in PBEsol+SOC. The conductance per area, G, is averaged over the electrons' energies at 300 K, with the atoms at rest, and is summed over 923 inequivalent k-points in r²SCAN, which the program refined. With G₁ and G₂ the perfect crystals' ballistic conductances, the specific resistance is 1/G − (1/G₁ + 1/G₂)/2, a formula that takes the arriving electrons' directions to be randomised. 1 fΩ m² is 10⁻¹⁵ Ω m².", "structure_found_by": "The clean boundary is flat, ordered and at 0 K. 376 trials on interatomic potentials, ranked by the learned potential PET-MAD, proposed its forms, at the crystal's own composition. r²SCAN relaxed the best in a periodic bicrystal, whose boundaries are about 15 Å apart, and this is the lowest that ended soundly, or the simplest that ties with it. It was then set between two perfect crystals at r²SCAN's lattice, which were held at the offset of that bicrystal's grains, and r²SCAN relaxed the 20 Å between them again, in a slab with about 7 Å or more of each.", "tests": "On 15 ordered grain boundaries in 11 conductors, 25 Å of each crystal in the slab changed the resistance by at most 0.5%. Relaxing a region about 10 Å thicker around each of those boundaries changed its resistance by at most 2%. As a second code, SIESTA with TBtrans repeated 200 of our smaller ordered boundaries in PBEsol, on the same structures and by the same formula. Of those, 95 had a guest, and 183 were drawn at random. It gave no result on 2 more. Our DFT code's whole resistance differed from SIESTA's by a median 1.3%, and by at most 20%.", "lab_check": "We found no usable measurement of the resistance of a boundary or fault in such a compound. On elemental metals' clean boundaries this method missed its lab check, as in earlier studies, since real polycrystals resisted up to several times as much.", "doubts": ["Some of these results are doubtful; see the notes after them."], "results": {"r²SCAN": {"specific_resistance_fOhm_m2": 10.3, "conductance_per_fOhm_m2": 0.07389, "perfect_crystal's_ballistic_conductance_per_fOhm_m2": {"lower grain": 0.308, "upper grain": 0.315}, "percent_of_channels_reflected": {"lower grain": 76.0, "upper grain": 76.5}, "percent_that_must_reflect_for_want_of_a_channel_at_the_same_wavevector_of_this_cell": {"lower grain": 22.0, "upper grain": 23.0}, "program's_estimate_of_the_k_sum's_error_in_the_conductance_percent": 0.8}, "PBEsol": {"specific_resistance_fOhm_m2": 9.33, "conductance_per_fOhm_m2": 0.08079, "perfect_crystal's_ballistic_conductance_per_fOhm_m2": {"lower grain": 0.324, "upper grain": 0.332}, "percent_of_channels_reflected": {"lower grain": 75.0, "upper grain": 75.7}, "percent_that_must_reflect_for_want_of_a_channel_at_the_same_wavevector_of_this_cell": {"lower grain": 20.0, "upper grain": 22.0}, "program's_estimate_of_the_k_sum's_error_in_the_conductance_percent": 0.7}, "LAK": {"specific_resistance_fOhm_m2": 12.6, "conductance_per_fOhm_m2": 0.06215, "perfect_crystal's_ballistic_conductance_per_fOhm_m2": {"lower grain": 0.282, "upper grain": 0.284}, "percent_of_channels_reflected": {"lower grain": 77.9, "upper grain": 78.1}, "percent_that_must_reflect_for_want_of_a_channel_at_the_same_wavevector_of_this_cell": {"lower grain": 25.0, "upper grain": 25.0}, "program's_estimate_of_the_k_sum's_error_in_the_conductance_percent": 0.8}, "PBEsol+SOC": {"specific_resistance_fOhm_m2": 9.89, "conductance_per_fOhm_m2": 0.07617, "perfect_crystal's_ballistic_conductance_per_fOhm_m2": {"lower grain": 0.305, "upper grain": 0.313}, "percent_of_channels_reflected": {"lower grain": 75.0, "upper grain": 75.7}, "percent_that_must_reflect_for_want_of_a_channel_at_the_same_wavevector_of_this_cell": {"lower grain": 17.0, "upper grain": 19.0}, "program's_estimate_of_the_k_sum's_error_in_the_conductance_percent": 0.8}}, "range_across_methods_as_percent_of_their_mean": 30.6, "resistivity_that_one_such_boundary_across_a_line_every_10_nm_would_add_uOhm_cm": {"r²SCAN": 103, "PBEsol": 93.3, "LAK": 126, "PBEsol+SOC": 98.9}, "copper_calculated_likewise": {"boundary": "Σ5 (210)[001] symmetric tilt boundary", "specific_resistance_fOhm_m2": {"r²SCAN": 0.142, "PBEsol": 0.14, "LAK": 0.146}, "this_boundary's_over_that": {"r²SCAN": 73, "PBEsol": 67, "LAK": 86}}, "the_boundary": {"about": "In r²SCAN, for the clean boundary in the periodic bicrystal. A bond joins unlike atoms within 3.24 Å. An atom is disturbed if its neighbours lie, as a root mean square, over a tenth of the shortest bond from their places in either grain.", "lattice_constants_A": [2.994, 2.994, 2.994], "energy_J_m2": 1.293, "excess_volume_A3_per_A2": 0.47, "repeat's_area_A2": 38.0, "the_boundary's_plane_is": "no mirror or glide plane", "disturbed_atoms_per_nm2": 36.8, "net_bonds_missing_per_nm2": 21.0, "shortest_distances_A": {"bicrystal": {"Al–Al": 2.72, "Al–Ir": 2.46, "Ir–Ir": 2.84}, "bulk": {"Al–Al": 2.99, "Al–Ir": 2.59, "Ir–Ir": 2.99}}}, "its_electrons": {"method": "r²SCAN", "percent_reflected_at_0.15_eV_below_the_Fermi_level_at_it_and_0.15_eV_above": [70, 76, 80], "least_and_most_Bader_charge_e": {"between_the_crystals": {"Al": [2.1, 2.33], "Ir": [-2.83, -1.59]}, "in_the_lower_crystal": {"Al": 2.33, "Ir": -2.32}}}, "structure": {"repeat_in_the_plane_A": [[4.2336, 0.0, 0.0], [0.0, 8.9808, 0.0]], "lower_crystal": {"fills_the_heights_below_A": 5.583, "vectors_A": [[0.0, -2.9936, 0.0], [4.2336, 0.0, 0.0], [-2.1168, 0.0, 2.1168]], "atoms_A": [["Ir", 1.058, 5.987, 6.641], ["Al", 1.058, 4.49, 8.758]]}, "atoms_between_A": [["Al", 3.175, 4.489, 6.638], ["Al", 3.175, 1.495, 6.639], ["Al", 3.175, 7.485, 6.639], ["Ir", 1.058, 5.987, 6.64], ["Ir", 1.058, 2.994, 6.636], ["Ir", 1.058, -0.001, 6.635], ["Ir", 3.175, 2.995, 8.736], ["Ir", 3.175, -0.002, 8.731], ["Ir", 3.175, 5.984, 8.739], ["Al", 1.058, 1.498, 8.761], ["Al", 1.058, 4.485, 8.771], ["Al", 1.058, 7.481, 8.772], ["Ir", 1.058, -0.003, 10.817], ["Ir", 1.058, 2.988, 10.829], ["Ir", 1.058, 5.977, 10.847], ["Al", 3.175, 1.499, 10.887], ["Al", 3.175, 7.466, 10.901], ["Al", 3.175, 4.513, 10.908], ["Ir", 3.175, 0.048, 12.909], ["Ir", 3.175, 3.025, 12.924], ["Ir", 3.175, 6.004, 12.956], ["Al", 1.058, 7.524, 12.963], ["Al", 1.058, 4.404, 13.125], ["Al", 1.058, 1.517, 13.134], ["Ir", 1.058, 6.04, 14.953], ["Al", 3.175, 1.526, 14.957], ["Al", 1.058, 8.538, 15.482], ["Ir", 3.175, 4.018, 15.593], ["Al", 3.175, 6.602, 16.111], ["Ir", 1.058, 1.983, 16.282], ["Al", 1.058, 4.503, 16.913], ["Ir", 3.175, 0.032, 17.017], ["Al", 3.175, 2.585, 17.648], ["Ir", 1.058, 7.065, 17.709], ["Al", 1.058, 0.589, 18.367], ["Ir", 3.175, 5.083, 18.396], ["Al", 3.175, 7.566, 19.076], ["Ir", 1.058, 3.093, 19.121], ["Al", 1.058, 5.586, 19.769], ["Ir", 3.175, 1.111, 19.84], ["Al", 3.175, 3.606, 20.489], ["Ir", 1.058, 8.092, 20.525], ["Al", 1.058, 1.613, 21.21], ["Ir", 3.175, 6.1, 21.226], ["Ir", 1.058, 4.113, 21.936], ["Al", 3.175, 8.601, 21.914], ["Al", 1.058, 6.606, 22.62], ["Ir", 3.175, 2.123, 22.65], ["Al", 3.175, 4.617, 23.333], ["Ir", 1.058, 0.128, 23.346], ["Al", 1.058, 2.629, 24.045], ["Ir", 3.175, 7.115, 24.042], ["Al", 3.175, 0.634, 24.755], ["Ir", 1.058, 5.127, 24.749]], "upper_crystal": {"fills_the_heights_above_A": 25.109, "vectors_A": [[-4.2336, 0.0, 0.0], [0.0, -8.9808, 0.0], [2.1168, -1.9957, 0.7056]], "atoms_A": [["Ir", 3.175, 1.14, 19.817], ["Al", 3.175, -0.356, 21.933]]}}, "notes_on_the_results": {"doubts": ["In the transmission's longer slab r²SCAN leaves a force of 0.18 eV/Å on a relaxed atom."]}, "run_times": ["r²SCAN relaxation between two leads, in our DFT code (92 atoms): 15 s on one H200.", "r²SCAN transmission in our DFT code (138 atoms): 444 s on one H200.", "PBEsol transmission in our DFT code (138 atoms): 227 s on one H200.", "LAK transmission in our DFT code (138 atoms): 556 s on one H200.", "PBEsol+SOC transmission in our DFT code (138 atoms): 2,546 s on one H200."]}